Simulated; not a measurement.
{"formula": "CaMgIn4S8", "space_group": "R3m", "property": "infrared spectrum", "method": {"name": "r²SCAN, from the harmonic vibrations at Γ and the Born charges", "program": "dft", "known_error": "In our tests of r²SCAN on 200 measured infrared and Raman lines of 41 crystals, half of the frequencies were within 1.6% and nine in ten within 7%, soft ones worst, but no intensity was compared with a measurement."}, "notes": ["By symmetry, the optical modes are 10A1 + 13E, seen in both Raman and infrared spectra; and 3A2, seen in neither.", "Only a few kinds of bond are examined in naming a mode's motion, so it may also stretch others.", "The lines are at their harmonic, transverse frequencies. Stability away from Γ wasn't calculated. Intensities are areas, averaged over directions and for a mole of the formula as it's written. A relative one has the largest as 100, and is null where symmetry forbids the line. Brackets give the direction of the field that is absorbed. Only the main shares of the kinetic energy are given."], "structure": {"cell": {"a": 7.781, "c": 18.93}, "sites": [["Ca", "3a", 0, 0, 0], ["Mg", "3a", 0, 0, 0.3747], ["In", "3a", 0, 0, 0.7592], ["In", "9b", 0.1617, 0.8383, 0.2141], ["S", "3a", 0, 0, 0.1391], ["S", "3a", 0, 0, 0.623], ["S", "9b", 0.1537, 0.8463, 0.4651], ["S", "9b", 0.1844, 0.8156, 0.9586]], "relaxed_in": "r²SCAN", "starting_structure": "a calculated one from the Alexandria database"}, "values": {"infrared_active_lines": 23, "strongest_line_cm-1": 200, "its_intensity_km_per_mol": 2365, "total_intensity_km_per_mol": 6330, "highest_polar_longitudinal_frequency_cm-1": 378, "lines": [{"frequency_cm-1": 46, "symmetry": "A2", "relative_intensity": null, "raman_active": false, "kinetic_energy": "In 84%, S 16%"}, {"frequency_cm-1": 54, "symmetry": "E (⊥ c)", "relative_intensity": 0, "raman_active": true, "kinetic_energy": "In 76%, S 19%"}, {"frequency_cm-1": 78, "symmetry": "E (⊥ c)", "relative_intensity": 0, "raman_active": true, "kinetic_energy": "In 81%"}, {"frequency_cm-1": 90, "symmetry": "A1 (∥ c)", "relative_intensity": 2, "raman_active": true, "kinetic_energy": "In 62%, S 24%"}, {"frequency_cm-1": 98, "symmetry": "E (⊥ c)", "relative_intensity": 2, "raman_active": true, "kinetic_energy": "In 61%, S 22%, Mg 17%"}, {"frequency_cm-1": 110, "symmetry": "E (⊥ c)", "relative_intensity": 1, "raman_active": true, "kinetic_energy": "S 37%, Ca 31%, In 27%"}, {"frequency_cm-1": 118, "symmetry": "A1 (∥ c)", "relative_intensity": 2, "raman_active": true, "kinetic_energy": "In 39%, Ca 31%, S 28%"}, {"frequency_cm-1": 161, "symmetry": "A2", "relative_intensity": null, "raman_active": false, "kinetic_energy": "S 98%", "motion": "stretches In–S"}, {"frequency_cm-1": 163, "symmetry": "E (⊥ c)", "relative_intensity": 0, "raman_active": true, "kinetic_energy": "S 97%"}, {"frequency_cm-1": 175, "symmetry": "E (⊥ c)", "relative_intensity": 1, "raman_active": true, "kinetic_energy": "S 97%"}, {"frequency_cm-1": 191, "symmetry": "A1 (∥ c)", "relative_intensity": 9, "raman_active": true, "kinetic_energy": "In 73%, S 15%"}, {"frequency_cm-1": 200, "symmetry": "E (⊥ c)", "relative_intensity": 100, "raman_active": true, "kinetic_energy": "S 71%, In 29%", "motion": "stretches In–S"}, {"frequency_cm-1": 203, "symmetry": "A1 (∥ c)", "relative_intensity": 25, "raman_active": true, "kinetic_energy": "S 49%, In 30%, Ca 20%", "motion": "stretches In–S"}, {"frequency_cm-1": 219, "symmetry": "E (⊥ c)", "relative_intensity": 6, "raman_active": true, "kinetic_energy": "S 60%, In 32%", "motion": "stretches In–S"}, {"frequency_cm-1": 224, "symmetry": "A2", "relative_intensity": null, "raman_active": false, "kinetic_energy": "S 86%", "motion": "stretches In–S"}, {"frequency_cm-1": 225, "symmetry": "A1 (∥ c)", "relative_intensity": 1, "raman_active": true, "kinetic_energy": "S 67%, In 27%", "motion": "stretches In–S"}, {"frequency_cm-1": 240, "symmetry": "E (⊥ c)", "relative_intensity": 2, "raman_active": true, "kinetic_energy": "S 56%, Ca 19%", "motion": "stretches In–S"}, {"frequency_cm-1": 248, "symmetry": "E (⊥ c)", "relative_intensity": 1, "raman_active": true, "kinetic_energy": "S 58%, Mg 25%", "motion": "stretches In–S"}, {"frequency_cm-1": 259, "symmetry": "A1 (∥ c)", "relative_intensity": 8, "raman_active": true, "kinetic_energy": "S 92%"}, {"frequency_cm-1": 270, "symmetry": "E (⊥ c)", "relative_intensity": 0, "raman_active": true, "kinetic_energy": "S 81%", "motion": "stretches In–S and Mg–S"}, {"frequency_cm-1": 273, "symmetry": "A1 (∥ c)", "relative_intensity": 32, "raman_active": true, "kinetic_energy": "Mg 73%, S 23%", "motion": "stretches Mg–S"}, {"frequency_cm-1": 279, "symmetry": "E (⊥ c)", "relative_intensity": 39, "raman_active": true, "kinetic_energy": "S 84%", "motion": "stretches In–S"}, {"frequency_cm-1": 322, "symmetry": "A1 (∥ c)", "relative_intensity": 0, "raman_active": true, "kinetic_energy": "S 98%", "motion": "stretches In–S"}, {"frequency_cm-1": 345, "symmetry": "A1 (∥ c)", "relative_intensity": 10, "raman_active": true, "kinetic_energy": "S 73%, Ca 22%"}, {"frequency_cm-1": 358, "symmetry": "E (⊥ c)", "relative_intensity": 25, "raman_active": true, "kinetic_energy": "S 71%, Ca 26%"}, {"frequency_cm-1": 377, "symmetry": "A1 (∥ c)", "relative_intensity": 0, "raman_active": true, "kinetic_energy": "S 97%"}]}, "ground_state": {"method": "r²SCAN", "program": "dft", "energy_above_hull_meV_per_atom": 55, "magnetic_order": "none"}, "notes_on_the_results": {"notes": ["The Born charges, as means over directions and each element's atoms, are 2.36 for Ca, 2.25 for Mg, 3.44 for In and −2.30 for S. A line's dipole needn't follow from the mean Born charges, since their principal values run from 1.96 to 2.84 for Mg, from 2.84 to 4.12 for In and from −3.57 to −1.74 for S.", "The remaining notes are on the crystal's structure and ground state.", "At its size, the gap in r²SCAN is typically 20 to 40% too narrow, by our tests, and can be under half the real one."]}, "run_times": {"this_property": ["r²SCAN DFPT Γ-point phonons, permittivity and Born charges with their ground state (14 atoms, 4×4×4 k-mesh, further k-points of its own for the field's response): 2.2 min on 16 vCPUs (Intel Xeon)."]}}